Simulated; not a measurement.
{"formula": "Ti2Mn2Fe2GeSi", "space_group": "P-4m2", "property": "optical response and colour of a metal", "method": {"name": "r²SCAN", "program": "dft", "known_error": "In our tests on 21 metals, its reflectance near 633 nm missed the measured one by 4 percentage points in the median, but by 19 to 28 in copper, TiN and AuAl₂, and in an earlier test by 38 in VN."}, "notes": ["The spectrum is that of independent particles, without local fields or spin–orbit coupling. The free electrons' damping isn't calculated, but taken as 0.1 eV. The transitions between bands are smeared by 0.1 eV, and their lifetimes, which would smooth peaks and dips, are left out.", "A reflectance is a flat surface's at normal incidence, and the colour is that of its mirror reflection in daylight. They and ε are means over polarisations. The film is free-standing and has that mean ε, and the sunlight is AM1.5G. The sphere is far smaller than the wavelength, and a value for a range is a mean over photon energy.", "These are the figures of the magnetic order that is given, and can change much with that order. The plasma energy and colour can be far off if the moments are false.", "The lowest plasmon is taken as the first energy at which ε₁ rises through zero with an ε₂ under 2, or under 5 if that zero is sharp. The strongest peak of energy loss can lie far higher. Over 8 eV ε₁ often grazes zero, so the plasmon can be many eV wide, and another zero could have counted. Its energy hasn't been tested against measurement.", "The remaining notes are on the crystal's structure and ground state.", "r²SCAN puts the magnetic metals Cr, Fe and Co too low in energy beside many of their compounds, so one that has been made can seem unstable, most of all where that element is among its competing phases.", "r²SCAN can give a metal moments that are too large, or that the real one lacks, and can choose the wrong order."], "caution": "The crystal's structure or ground state is in some doubt; see the notes after the results.", "structure": {"cell": {"a": 4.21, "c": 5.991}, "sites": [["Ti", "1a", 0, 0, 0], ["Ti", "1c", 0.5, 0.5, 0.5], ["Mn", "2g", 0, 0.5, 0.257], ["Fe", "2g", 0, 0.5, 0.7432], ["Ge", "1b", 0.5, 0.5, 0], ["Si", "1d", 0, 0, 0.5]], "relaxed_in": "r²SCAN", "starting_structure": "a calculated one from the Open Quantum Materials Database"}, "values": {"unscreened_plasma_energy_of_free_electrons_eV": 2.91, "least_unscreened_plasma_energy_over_polarisations_eV": 2.72, "polarisation_of_plasmon_and_onset": "none, as they are those of the mean ε", "lowest_plasmon_eV": 18.83, "interband_onset_eV": null, "reflectance_percent": {"450 nm": 47, "550 nm": 52, "633 nm": 54, "650 nm": 55}, "permittivity_at_633_nm": {"ε1": 5.0, "ε2": 24}, "interband_ε2": {"0.5 eV": 38, "0.75 eV": 36, "1 eV": 25, "1.25 eV": 18, "1.5 eV": 18, "2 eV": 23, "3 eV": 17, "5 eV": 10}, "colour_CIELAB": {"L*": 77, "a*": 1, "b*": 4, "C*": 4}, "sunlight_absorbed_by_an_opaque_piece_percent": 48, "daylight_through_a_10_nm_film_percent": 21, "width_of_hyperbolic_range_eV": 0.0, "absorption_of_a_small_sphere_in_water_um2_per_um3": {"400 to 700 nm": 12, "700 to 1350 nm": 4.4}, "mean_interband_ε2_from_800_to_2500_nm": 27}, "ground_state": {"method": "r²SCAN", "program": "dft", "energy_above_hull_meV_per_atom": 177, "magnetic_order": "ferrimagnetic", "kind_of_order_is_decided_in_this_method": false}, "notes_on_the_results": {"notes": ["The free electrons' plasma energy is 2.91 eV (3.0 across c and 2.7 along c). The mean ε₁ first rises through zero at 0.52 eV, but with an ε₂ of 44 that is too damped to count as a plasmon. The lowest zero that is sharp, or has little loss, is the plasmon at 18.83 eV.", "Up to 8 eV, the mean ε₂ of the transitions between bands has a local peak of 29 at 1.8 eV. It is already over 1 at 0.3 eV, the lowest energy that is looked at, so no onset is given. A clear window, in which it stays under 1 just above the plasmon, is looked for only where the plasmon lies under 5 eV.", "The absorption of a small sphere of it in water has no strong, clear peak between 0.5 and 5 eV, but rises to 51 μm² per μm³ by 5 eV. The sphere's plasmon needs ε₁ near −3.5 and a small ε₂.", "From 4.21 eV to 4.40 eV, ε₁ is negative for one polarisation and positive for another. But to count as hyperbolic it has to be larger in size than ε₂ in both, and no such range is 0.05 eV wide. Within that stretch it comes nearest at 4.32 eV, where ε is 0.37 + 14i across c and −0.23 + 13i along c.", "The remaining notes are on the crystal's structure and ground state.", "The magnetic order is undecided, since the lowest states are too close to rank with confidence."]}, "run_times": {"this_property": ["r²SCAN single point with independent-particle optics (8 atoms, 810 k-points, 405-point k-mesh for the optics, 121 bands, k·p interpolation between the k-points, spin-polarised): 2.0 min on 4 vCPUs (AMD EPYC)."]}}